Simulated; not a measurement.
{"formula": "Tl4Ta2S11", "space_group": "P-1", "property": "relaxed structure and ground state", "method": {"name": "revPBE", "program": "dft", "in_general": "The crystal is relaxed with density functional theory in a plane-wave PAW code, using revPBE, a GGA functional, with spin. DFT starts from a learned potential's guess (PET-MAD or PET-OMat) where that lies near the starting structure, and from the starting structure too where the guess goes far. A few collinear magnetic orders are tried wherever a moment survives, and the relaxation keeps the starting symmetry unless such an order lowers it. All this is at 0 K, for perfectly ordered crystals, without zero-point energy, spin–orbit coupling, a Hubbard U or long-range dispersion forces.", "caveats": ["Spin–orbit coupling, which is left out, may narrow this gap. In our tests on 202 insulators with thallium, pooled over methods from PBE and r²SCAN to hybrids and G₀W₀, it took 0.15 eV off the gap in the median, and up to 1.0."]}, "values": {"volume_Å3_per_atom": 34.09, "density_g_per_cm3": 4.39, "formation_energy_eV_per_atom": -0.566, "band_gap_eV": 1.68, "least_direct_gap_eV": 1.69, "magnetic_order": "none"}, "structure": {"cell": {"a": 8.911, "b": 9.855, "c": 13.828, "alpha": 73.78, "beta": 87.97, "gamma": 83.63}, "sites": [["Tl", "2i", -0.0119, 0.2282, 0.4042], ["Tl", "2i", 0.2966, 0.5606, 0.917], ["Tl", "2i", 0.2992, 0.0275, 0.9254], ["Tl", "2i", 0.4941, 0.2366, 0.5459], ["Ta", "2i", 0.1608, 0.895, 0.3006], ["Ta", "2i", 0.3676, 0.6654, 0.1815], ["S", "2i", -0.0009, 0.2943, 0.6278], ["S", "2i", 0.0733, 0.941, 0.7551], ["S", "2i", 0.1276, 0.6033, 0.1365], ["S", "2i", 0.1254, 0.8213, 0.1222], ["S", "2i", 0.1279, 0.1187, 0.1687], ["S", "2i", 0.217, 0.9619, 0.4428], ["S", "2i", 0.2298, 0.6308, 0.3718], ["S", "2i", 0.4282, 0.4646, 0.7024], ["S", "2i", 0.4443, 0.4074, 0.241], ["S", "2i", 0.4284, 0.8783, 0.2356], ["S", "2i", 0.5052, 0.2782, 0.9717]], "relaxed_in": "revPBE", "starting_structure": "a measured one from the Crystallography Open Database", "before_relaxation": {"space_group": "P-1", "cell": {"a": 7.837, "b": 8.902, "c": 13.176, "alpha": 72.69, "beta": 88.74, "gamma": 85.67}, "sites": [["Tl", "2i", 0.0016, 0.2809, 0.382], ["Tl", "2i", 0.249, 0.5836, 0.9148], ["Tl", "2i", 0.2805, 0.0342, 0.9317], ["Tl", "2i", 0.4362, 0.2377, 0.5264], ["Ta", "2i", 0.1626, 0.8912, 0.3095], ["Ta", "2i", 0.3792, 0.6347, 0.1955], ["S", "2i", 0.027, 0.3195, 0.6167], ["S", "2i", 0.0966, 0.9327, 0.7501], ["S", "2i", 0.104, 0.5601, 0.1519], ["S", "2i", 0.107, 0.8018, 0.13], ["S", "2i", 0.1286, 0.1423, 0.1677], ["S", "2i", 0.2274, 0.9607, 0.4554], ["S", "2i", 0.2299, 0.5995, 0.3903], ["S", "2i", 0.3858, 0.5087, 0.6865], ["S", "2i", 0.4588, 0.3504, 0.2578], ["S", "2i", 0.4595, 0.8722, 0.243], ["S", "2i", 0.4888, 0.2976, 0.967]]}}, "measured": ["Measured at an unlisted temperature: a = 7.837 Å, b = 8.902 Å, c = 13.176 Å, α = 72.69°, β = 88.74° and γ = 85.67° (Teske and Bensch, Zeitschrift für anorganische und allgemeine Chemie 627, 385, 2001; COD 1535383). The relaxed volume is 32.4% larger. In the measured cell, the relaxed fractional coordinates put the farthest atom 0.52 Å from its measured place."], "notes_on_the_results": {"notes": ["Relaxed Tl₄Ta₂S₁₁: space group P-1, 34 atoms in the primitive cell, 34.09 Å³ per atom, 4.39 g/cm³", "Neighbours: Tl1 has 4 S at 3.07 to 3.34 Å [TlS₄, all to one side, with angles of 70 to 158°; 1 more S at 3.83 Å]. Tl2 has 5 S at 3.09 to 3.49 Å [1 more S at 4.12 Å]. Tl3 has 7 S (5 at 3.27 to 3.49 and 2 at 3.92 to 3.93 Å) [1 more S at 4.28 Å]. Tl4 has 4 S at 2.99 to 3.52 Å [TlS₄, all to one side, with angles of 58 to 122°; 1 more S at 3.95 Å]. Ta1 and Ta2 have 7 S at 2.32 to 2.81 Å [distorted TaS₇ pentagonal bipyramid]. S1, S3 and S9 have 1 S at 2.09 to 2.10 Å, 1 Ta at 2.44 to 2.47 Å (S–S–Ta 65 to 67°) and 1 Tl at 3.10 to 3.45 Å. S2 and S8 have 1 S at 2.10 Å, 1 Ta at 2.46 to 2.50 Å (S–S–Ta 63 to 65°) and 2 Tl at 3.20 to 3.52 Å. S4 has 1 S at 2.10 Å, 2 Ta at 2.53 and 2.80 Å and 2 Tl at 3.35 and 3.92 Å. S5 has 1 S at 2.10 Å and 1 Ta at 2.43 Å (S–S–Ta 66°). S6 has 1 Ta at 2.33 Å and 3 Tl (1 at 3.04, 1 at 3.07 and 1 at 3.10 Å). S7 has 1 S at 2.09 Å, 2 Ta at 2.53 and 2.81 Å and 1 Tl at 3.29 Å. S10 has 2 Ta at 2.52 and 2.53 Å (87° apart) and 2 Tl at 2.99 and 3.27 Å. S11 has 1 Ta at 2.32 Å and 4 Tl at 3.09 to 3.44 Å. The shortest Ta–Ta distance is 3.49 Å and Tl–Ta 3.70 Å.", "DFT ends in this structure from a learned potential's guess, which lay near the starting structure.", "Formation energy: −0.566 eV per atom, from hcp Tl (space group P6_3/mmc), bcc Ta (space group Im-3m) and orthorhombic S₈ (space group Fddd).", "Magnetism: no moments survive from a start with parallel spins.", "Band gap (revPBE): 1.68 eV, indirect, from Γ to a point near k = (−0.27, 0.48, 0.33). The least direct gap is 1.69 eV, at a point near k = (−0.2, 0.47, 0.22). Spin–orbit coupling, which is left out, may narrow this gap. In our tests on 202 insulators with thallium, pooled over methods from PBE and r²SCAN to hybrids and G₀W₀, it took 0.15 eV off the gap in the median, and up to 1.0. Here k is in the reciprocal axes of the conventional cell."]}, "run_times": {"this_calculation": ["The learned potential PET-MAD, first guess at the structure, which DFT may not use (34 atoms): 15 s on 4 vCPUs (Intel Xeon).", "revPBE single point (34 atoms, 18 k-points, spin-polarised): 19 s on 16 vCPUs (Intel Xeon).", "revPBE relaxation, 3 runs (34 atoms): from 19 s (12 k-points, 2 steps) to 64 s (18 k-points, 15 steps) on 16 vCPUs, summing to 1.9 min.", "revPBE single point with band energies, 2 runs (34 atoms, 12 k-points): 15 s (bands at 30 k-points) and 40 s (bands at 77 k-points) on 16 vCPUs.", "Together these used 51 vCPU-minutes."]}}